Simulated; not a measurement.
{"formula": "SrBe3O4", "space_group": "P-62c", "property": "point defect", "of": {"defect": "N on O's site", "site": ["O", "6g", 0.3344, 0, 0]}, "method": {"name": "HSE06 supercell at one k-point, with the atoms held where r²SCAN left them after a search in PBEsol, and corrected for its size, with a higher spin's energy counted from its closed shell's by a second code", "program": "VASP 6.6.1, with our DFT code for the band gap and the permittivities, our DFT code for the energy of a higher spin against its closed shell, and pydefect 0.10.1 for the correction", "known_error": "Only two deep acceptors' levels were checked, which were 0.06 and 0.13 eV deeper than measured. None of those checks against measurement had a state whose energy was counted from its closed shell's by a second code, as one is here."}, "notes": ["The remaining notes are on the crystal's structure and ground state.", "The gap in r²SCAN is typically 20 to 30% too narrow, by our tests."], "caution": "Some of these results are doubtful; see the notes after them.", "values": {"host_band_gap_eV": 5.72, "stable_charges": null, "transition_levels": [{"charges": "+3/+2", "above_valence_band_eV": null, "below_conduction_band_eV": null}, {"charges": "+2/0", "above_valence_band_eV": null, "below_conduction_band_eV": null}, {"charges": "0/-1", "above_valence_band_eV": 2.66, "below_conduction_band_eV": 3.06}]}, "structure": {"cell": {"a": 4.587, "c": 8.917}, "sites": [["Sr", "2c", "1/3", "2/3", 0.25], ["Be", "2a", 0, 0, 0], ["Be", "4f", "1/3", "2/3", 0.5711], ["O", "2d", "2/3", "1/3", 0.25], ["O", "6g", 0.3344, 0, 0]], "relaxed_in": "r²SCAN", "starting_structure": "a measured one from the Crystallography Open Database"}, "ground_state": {"method": "r²SCAN", "program": "our DFT code", "energy_above_hull_meV_per_atom": 0, "magnetic_order": "none"}, "notes_on_the_results": {"notes": ["Charges from +3 to −1 were calculated, in a supercell of 112 atoms whose images lie 10.0 Å apart. There, at one mean-value k-point, away from Γ, VASP relaxed 20 defect structures with PBEsol, and then, with r²SCAN, the best at each charge that the defect held. A relaxation stops, often at its first step in the second functional, once it is predicted to gain under 4 meV more in the first or 8 meV in the second, and that gain is counted. One that runs out of steps may have up to 50 meV left. The size correction (after Kumagai and Oba) uses a static permittivity of 8.0 to 8.8 by axis. Of two sites it is on the one that is lowest at a charge of −1, by 0.03 eV in PBEsol. Its other charges were started only there, and on another site its levels may differ.", "VASP then ran HSE06 on five of the defect's structures and on the perfect cell, with the atoms held. Those are the states that were stable in r²SCAN or might become so, and the hybrid hasn't tested any other charge. The valence-band top is the perfect cell's highest level, moved by r²SCAN's step from its k-point to the true top, and the gap of 5.7 eV is HSE06's by our DFT code.", "The level (0/−1) lies 2.66 eV above the valence-band top and 3.06 eV below the conduction-band bottom.", "At a charge of −1, it has 3 Be at 1.54 to 1.63 Å, where O had 3 Be at 1.53 to 1.65 Å. At a charge of 0, with one unpaired electron and 76% of the atoms' spin on one N, it has 3 Be at 1.60 to 1.70 Å, where O had 3 Be at 1.53 to 1.65 Å. At a charge of +2, with one unpaired electron and 62% of the atoms' spin on one N, it has 1 O at 1.43 Å and 2 Be at 1.64 to 1.68 Å, where O had 3 Be at 1.53 to 1.65 Å (of which 1 Be is now 2.06 Å away), and one O atom has moved 1.3 Å towards the defect's site. At a charge of +3, with two unpaired electrons and 83% of the atoms' spin on one N and one O, it has 1 O at 1.28 Å, where O had 3 Be at 1.53 to 1.65 Å (of which 3 Be are now 1.75 to 3.00 Å away), and lies 1.3 Å off the site.", "Where a closed shell's last filled and first empty orbitals lay close in energy and were at least partly localised, our DFT code relaxed it in r²SCAN both without spin and as a triplet. For the charge of +3, where they lay 0.53 eV apart, the triplet was then relaxed in VASP too, and there it lies 0.50 eV lower than the closed shell, and so takes its place. Our DFT code then ran HSE06 on both spins, each held at its own structure in r²SCAN. The higher spin's energy is VASP's for the closed shell plus our DFT code's difference, and its atoms' spins are our DFT code's, by Hirshfeld's partition. In HSE06 the triplet at +3 is 0.61 eV lower than the closed shell, and takes its place. No state with opposed spins and no net moment was sought.", "At a charge of +3, HSE06 leaves a force of 1.3 eV/Å, net of any in the perfect cell, on an atom, so that state might gain up to some tenths of an eV by relaxing.", "Each charge's spin was chosen at a k-point that splits degenerate levels, and in PBEsol unless another came close there or a triplet was run as above, so a higher one may be the true one. Only the nearest neighbours are listed, so longer bonds may be left out.", "In r²SCAN another spin lay about as low at a charge of +1. The hybrid wasn't run with that spin, so such a charge may be more stable than it seems here.", "In the study in r²SCAN, the last hole at a charge of +3 is bound hardly more deeply, if at all, than one that traps itself in the perfect crystal, which gains 0.70 eV with its self-interaction avoided. So it may belong or pass to the host, and that charge may not be stable. HSE06 often makes so wide a gap too narrow, by a few tenths of an eV or, in the widest, by over 2 eV, so levels may lie further from one edge or both than is given, and one just inside the true gap may be missed.", "With two or more holes, this defect may have a lower structure than the search found, since the atoms around it can then bond or move in more ways than were tried. So the values that this is likeliest to change aren't given, and the others are for the structures that were found."]}, "run_times": {"this_property": ["Our DFT code, r²SCAN single point (16 atoms, 75 k-points): 10 s on 4 vCPUs (AMD EPYC).", "Our DFT code, HSE06 single point with band energies (16 atoms, 48 k-points, bands at 1 k-point): 12 s on 16 vCPUs (AMD EPYC).", "Our DFT code, r²SCAN single point with band energies (16 atoms, 196 k-points, bands at 4 k-points): 14 s on 4 vCPUs (Intel Xeon).", "Our DFT code, r²SCAN DFPT Γ-point phonons, permittivity and Born charges with their ground state (16 atoms, 75 k-points, further k-points of its own for the field's response): 21 s on 16 vCPUs (AMD EPYC).", "pydefect, finite-size charge corrections, 29 runs: 2 to 4 s each on 4 vCPUs, summing to 80 s.", "Our DFT code, r²SCAN relaxation of a supercell's atoms, to compare its spins, 2 runs (112 atoms, 1 k-point): 3.7 min (2 steps) and 13 min (spin-polarised, 14 steps) on 4 vCPUs (Intel Xeon).", "Our DFT code, HSE06 single point of a supercell, to compare its spins, 2 runs (112 atoms, 1 k-point): 4.0 min and 7.0 min (spin-polarised) on 4 vCPUs (Intel Xeon).", "Its runs, timed or not, include those on the perfect crystal, and the semilocal search for the defect's structures."]}}